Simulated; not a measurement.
{"formula": "BaYAgTe3", "space_group": "Cmcm", "property": "point defect", "of": {"defect": "Sr on Ag's site"}, "method": {"name": "HSE06 supercell at one k-point, with the atoms held where r²SCAN+rVV10 left them after a search in PBEsol, and corrected for its size", "program": "VASP 6.6.1, with our DFT code for the band gap and the permittivities, and pydefect 0.10.1 for the correction", "known_error": "Twenty donors' levels were 0.13 eV from measured ones on average, but the eight deeper than 0.1 eV were 0.3 off and the worst 1.2."}, "notes": ["Charges from +1 to −1 were calculated, in a supercell of 48 atoms whose images lie 10.1 Å apart. There, at one mean-value k-point, away from Γ, VASP relaxed ten defect structures with PBEsol, and then, with r²SCAN+rVV10, the best at each charge that the defect held. A relaxation stops, often at its first step in the second functional, once it is predicted to gain under 4 meV more in the first or 8 meV in the second, and that gain is counted. One that runs out of steps may have up to 50 meV left. The size correction (after Kumagai and Oba) uses a static permittivity of 13.5 to 16.9 by axis.", "Only the nearest neighbours are listed, so longer bonds may be left out.", "A shallow level's depth isn't the hybrid's own, since the model takes its mass and permittivity from the study in r²SCAN.", "The remaining notes are on the crystal's structure and ground state.", "r²SCAN+rVV10 puts Cu's and Ag's filled d levels too high, so such a compound's gap is typically 0.6 to 1.1 eV too narrow, and can close.", "With spin–orbit coupling a gap in r²SCAN+rVV10 is usually too narrow, so it needn't be nearer the real one than the gap without."], "caution": "Some of these results are doubtful; see the notes after them.", "structure": {"cell": {"a": 4.505, "b": 14.955, "c": 11.417}, "sites": [["Ag", "4c", 0, 0.4683, 0.25], ["Ba", "4c", 0, 0.7551, 0.25], ["Y", "4a", 0, 0, 0], ["Te", "4c", 0, 0.0797, 0.25], ["Te", "8f", 0, 0.3608, 0.0509]], "relaxed_in": "r²SCAN+rVV10", "starting_structure": "a measured one from the Crystallography Open Database"}, "values": {"host_band_gap_eV": 1.36, "stable_charges": [1, 0], "transition_levels": [{"charges": "+1/0", "above_valence_band_eV": 1.33, "below_conduction_band_eV": 0.03, "kind": "shallow donor"}]}, "ground_state": {"method": "r²SCAN+rVV10", "program": "our DFT code", "energy_above_hull_meV_per_atom": 0, "magnetic_order": "none"}, "notes_on_the_results": {"notes": ["VASP then ran HSE06 on two of the defect's structures and on the perfect cell, with the atoms held. Those are the states that were stable in r²SCAN or might become so, and the hybrid hasn't tested any other charge. The valence-band top is the perfect cell's highest level, moved by r²SCAN's step from its k-point to the true top, and the gap of 1.4 eV is HSE06's by our DFT code. These values leave out spin–orbit coupling, which narrows the ground state's gap by 0.23 eV.", "As the Fermi level rises through the gap, the defect's charge goes from +1 to 0. (+1/0) is shallow: no deeper state of its electron was found, and a hydrogen-like model with a calculated band mass of 0.59 free-electron masses binds it by roughly 0.033 eV. No negative state was found to be stable in the gap.", "Counting from the valence-band top, the study from r²SCAN+rVV10's energies, in the same gap, has (+1/0) shallow, about 0.033 eV from the conduction-band bottom by a hydrogen-like model.", "At a charge of +1, it has 4 Te at 2.94 to 3.05 Å, where Ag had 4 Te at 2.79 Å, and lies 0.3 Å off the site.", "In HSE06 some of the charge is in a band at a charge of 0, so that state is left out.", "At a charge of −1 the extra electrons spread widely from each of the search's usual starting structures that settled in PBEsol, whose conduction band lies too low. So four distorted starting structures were relaxed again at a k-point where that band lies 0.46 eV higher. None gave a settled structure with those electrons localised in the gap. A DX centre isn't ruled out.", "These further numbers aren't settled. A state at a charge of 0 isn't counted, since some of the charge is in a band. If it is counted, then by HSE06's own states, at +1 and 0, (+1/0) lies 0.10 eV inside the conduction band. The energy of so spread an electron depends on the cell. At its one k-point, the perfect crystal's lowest empty level lies 0.33 eV above the conduction-band bottom, and the electron gains up to 0.09 eV by exchange with itself."]}, "run_times": {"this_property": ["Our DFT code, r²SCAN single point, 2 runs (12 atoms): 11 s (24 k-points) and 41 s (120 k-points) on 4 vCPUs.", "Our DFT code, r²SCAN single point with band energies (12 atoms, 24 k-points, bands at 49 k-points): 8 s on 16 vCPUs (AMD EPYC).", "Our DFT code, r²SCAN single point with band energies, 2 runs (12 atoms): 25 s (24 k-points, bands at 8 k-points) and 41 s (81 k-points, bands at 4 k-points) on 4 vCPUs (Intel Xeon).", "Our DFT code, HSE06 single point (12 atoms, 48 k-points): 76 s on 32 vCPUs (AMD EPYC).", "Our DFT code, r²SCAN DFPT Γ-point phonons, permittivity and Born charges with their ground state (12 atoms, 81 k-points, further k-points of its own for the field's response): 1.9 min on 16 vCPUs (AMD EPYC).", "pydefect, finite-size charge corrections, 10 runs: 2 to 3 s each on 4 vCPUs, summing to 22 s.", "Its runs, timed or not, include those on the perfect crystal, and the semilocal search for the defect's structures."]}}